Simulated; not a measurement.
{"material": "amorphous SiO₂/largely crystalline HfO₂ with an oxide layer of 50% Al and 50% Mg", "family": "dipole layers between amorphous silica and largely crystalline hafnia", "design": {"dopant": "Al", "codopant": "Mg", "share": 50}, "added_cations_1e14_per_cm2": {"Al": 3.63, "Mg": 3.63}, "method": "Learned potentials made this structure. NEP89 quenched the two films, and PET-MAD relaxed them, and then, with every mass set to 25 u, melted the middle of the stack at 5000 K, held it at 3200 K for 4.5 ps, cooled it to 1400 K in 9 ps and then to 100 K, and relaxed it. r²SCAN at 500 eV (PAW, Γ point, dipole correction) then relaxed it for up to 12 steps, towards 0.12 eV/Å. Atoms tagged 0 stayed where the potentials put them, and those tagged 2 moved as one body. The undoped stacks' and crystalline oxides' values were calculated beforehand in the DFT code, with the same PAW files. A threshold shift is the vacuum step of a blank, which is the same stack with a layer of HfO₂, less this stack's.", "check_against_measurements": "This method missed its check: for six elements, differences between mean shifts were 0.32 V off, where 0.25 was allowed and predicting no change gives 0.44. That supports a large change's direction, and not its size. The other quantities are unchecked. Measured with Al alone, in other stacks: +40 mV for each 10¹⁴/cm² (Suarez-Segovia et al., IEEE Electron Device Letters), and +0.12 V for 0.56 nm of its oxide (Zheng et al., IEEE Transactions on Electron Devices, 2022).", "limits": "There is no silicon channel, gate metal or fixed charge, and the layer was put at the interface by hand. The potentials have no explicit long-range electrostatics. PET-MAD's energies favour large dipoles more than r²SCAN's do, so it probably exaggerates differences between layers. The slab's free faces can set its gap. The melt's height is fixed by an assumed volume for each oxide, which the added thickness mostly repeats.", "note": "This is one small glass. Its step scatters from glass to glass by 0.6 to 1.2 V, depending on the layer, so only the mean of many is a prediction. A state's shares are as the DFT code divides it among the atoms, and another division would give other shares.", "zero_of_the_shifts": "The blank only adds HfO₂ to HfO₂, which should shift nothing, yet its vacuum step lies 0.26 ± 0.05 V from that of the stack with no layer, for an unknown cause. So the zero of these shifts is unsure by about that much, and those from the blank were mostly more negative than the measured ones.", "threshold_shift_of_all_cells_V": {"mean": -0.264, "standard_error": 0.083, "cells": 128, "mean_from_the_stack_with_no_layer": 0.0}, "r2SCAN": {"vacuum_step_hafnia_less_silica_eV": -0.219, "slab_gap_eV": 4.08, "highest_filled_state_shares": {"O": 0.94, "Si": 0.0, "Hf": 0.06, "Al": 0.0, "Mg": 0.0}, "lowest_empty_state_shares": {"O": 0.45, "Si": 0.01, "Hf": 0.52, "Al": 0.01, "Mg": 0.01}, "threshold_shift_V": -1.456, "largest_force_left_eV_per_angstrom": 0.067, "dopants": {"Al": {"effective_coordination_number": 4.19, "oxygen_bond_angstrom": 1.784, "share_of_its_oxygens_on_Si": 0.31, "share_of_its_oxygens_on_Hf": 0.81}, "Mg": {"effective_coordination_number": 4.06, "oxygen_bond_angstrom": 2.012, "share_of_its_oxygens_on_Si": 0.79, "share_of_its_oxygens_on_Hf": 0.5}}, "Si_O_Si_bridges": 41, "oxygens_on_one_Si": 14, "O_O_bonds": 0}, "structure_from_the_learned_potentials": {"cell_angstrom": [10.5, 10.5, 29.0], "elements": "O O O Si O O O Si Si Si O O O O Si O O O O O O O O O O Si Si O O O Si Si O Si O O Si O O O Si Si Si O Si O O Si O O O O O O O O Si O Si O O Si Si O Si O Si Si O Si O O O Hf O O Hf O O Hf O O O Hf O O Hf Hf Hf O O Hf Hf O O O Hf Hf O O O O O O O Hf O Hf Hf Hf O O O O O O O Hf O O Hf O O Hf O Hf O O O Hf Hf O Hf O O O O O O O O Hf Hf O Al O Mg O Mg O O O O Al Al O Mg O O Al Mg O", "tags": "100111011010110110000010100110101110001000001010011100100010110000110111221221111112122221112211212222122111121212221111221121111111212112222121111111111111111111", "positions_angstrom": [[6.49, 1.246, 11.916], [8.244, 7.063, 5.475], [1.873, 1.411, 7.294], [6.902, 2.576, 11.103], [9.168, 4.378, 14.482], [2.432, 6.355, 10.445], [1.326, 9.439, 7.563], [7.229, 5.499, 11.452], [9.638, 2.656, 9.871], [7.905, 9.722, 8.77], [9.793, 9.15, 14.601], [9.821, 8.393, 6.753], [3.635, 5.704, 12.57], [1.233, 0.179, 12.093], [4.308, 3.884, 6.684], [0.748, 8.176, 12.056], [5.699, 3.153, 10.223], [9.495, 9.501, 9.1], [7.973, 9.884, 5.56], [5.726, 4.216, 5.96], [7.394, 2.097, 5.827], [3.8, 10.243, 7.788], [9.797, 1.195, 13.568], [7.485, 3.846, 7.877], [7.522, 5.746, 9.846], [7.238, 3.66, 6.264], [0.405, 1.994, 7.044], [0.068, 2.261, 11.112], [6.021, 6.396, 11.761], [1.698, 5.361, 8.03], [8.742, 5.87, 14.045], [2.68, 9.256, 8.411], [3.157, 3.882, 10.692], [1.863, 9.279, 11.596], [8.158, 2.094, 10.196], [7.784, 0.582, 7.89], [1.443, 4.853, 6.5], [3.001, 4.612, 5.989], [7.295, 3.916, 11.926], [8.394, 4.509, 5.485], [8.338, 4.94, 8.735], [3.43, 1.327, 7.684], [1.965, 6.646, 8.969], [0.536, 7.417, 9.026], [6.802, 10.14, 11.75], [4.382, 4.26, 8.287], [9.512, 4.265, 9.682], [0.031, 8.687, 8.156], [7.431, 8.528, 7.732], [2.35, 9.461, 10.044], [7.578, 6.69, 14.845], [5.536, 9.385, 12.428], [0.649, 3.451, 6.407], [0.347, 5.81, 5.696], [7.072, 9.758, 10.164], [4.195, 2.248, 6.596], [9.213, 5.822, 6.012], [9.158, 5.789, 7.638], [6.168, 7.375, 15.48], [9.852, 1.128, 6.163], [1.098, 5.02, 12.152], [0.534, 1.568, 12.494], [8.248, 0.815, 6.336], [3.086, 7.684, 8.351], [8.273, 8.459, 6.317], [10.147, 2.132, 8.439], [2.57, 5.138, 11.524], [4.243, 3.355, 9.629], [3.798, 1.894, 9.156], [8.89, 10.345, 13.956], [3.026, 8.755, 12.676], [8.533, 6.026, 12.358], [9.308, 1.065, 21.249], [5.384, 9.901, 21.95], [2.177, 6.279, 14.681], [4.11, 2.759, 23.147], [5.584, 6.222, 21.637], [8.084, 2.091, 18.857], [5.611, 9.432, 19.8], [9.794, 0.827, 18.529], [0.417, 2.452, 19.452], [2.07, 1.219, 16.668], [9.561, 7.327, 17.907], [3.004, 7.784, 22.894], [10.317, 10.201, 16.946], [1.216, 4.435, 21.454], [5.478, 2.688, 21.607], [7.938, 1.022, 22.785], [0.546, 6.431, 21.437], [0.102, 4.761, 17.963], [3.627, 2.715, 17.81], [1.848, 9.681, 17.122], [2.764, 4.438, 22.757], [3.565, 9.739, 23.342], [9.145, 3.961, 20.898], [4.915, 6.243, 19.374], [0.145, 2.633, 21.714], [1.119, 6.496, 17.913], [6.183, 8.17, 22.439], [7.032, 6.009, 23.134], [3.97, 4.342, 21.112], [6.498, 4.407, 21.23], [7.257, 7.034, 20.495], [8.898, 9.543, 22.748], [1.309, 8.379, 21.984], [1.241, 7.991, 14.269], [2.581, 4.886, 18.173], [4.18, 10.068, 14.009], [4.302, 4.275, 19.075], [8.159, 7.643, 22.309], [3.493, 1.143, 13.221], [9.306, 2.692, 23.267], [9.9, 2.426, 17.168], [1.633, 2.768, 23.319], [1.734, 6.193, 23.198], [1.288, 0.776, 21.779], [1.46, 6.816, 19.75], [7.636, 7.127, 18.47], [0.745, 7.923, 16.29], [1.282, 3.553, 15.674], [10.395, 9.872, 21.186], [4.037, 7.812, 21.236], [0.685, 10.061, 19.331], [1.477, 3.146, 17.63], [6.321, 0.079, 23.525], [4.152, 8.152, 19.164], [3.573, 10.111, 18.174], [4.328, 0.942, 15.528], [5.832, 9.003, 15.18], [9.055, 3.819, 18.84], [2.868, 2.289, 14.797], [8.31, 10.074, 19.159], [8.07, 4.335, 22.632], [6.034, 7.072, 17.068], [6.601, 0.96, 21.22], [5.962, 0.567, 17.336], [2.517, 9.401, 15.142], [6.831, 2.774, 23.115], [9.462, 6.068, 22.645], [3.987, 0.962, 21.271], [4.189, 6.05, 23.156], [6.69, 0.702, 19.185], [2.863, 1.158, 22.918], [2.756, 7.84, 17.764], [3.746, 5.554, 14.328], [5.482, 2.632, 19.523], [9.794, 2.659, 15.245], [4.974, 6.773, 14.542], [10.374, 6.491, 11.782], [3.901, 3.907, 14.755], [7.753, 5.188, 18.339], [9.633, 7.918, 20.877], [1.322, 2.613, 13.405], [9.575, 8.634, 16.531], [6.85, 10.102, 16.142], [10.21, 6.585, 14.014], [4.704, 7.468, 12.427], [7.847, 8.817, 16.804], [8.167, 9.823, 12.591], [4.126, 1.062, 17.296], [0.822, 4.766, 14.142], [7.883, 0.487, 15.045]]}, "structure_after_r2SCAN": {"cell_angstrom": [10.5, 10.5, 29.0], "elements": "O O O Si O O O Si Si Si O O O O Si O O O O O O O O O O Si Si O O O Si Si O Si O O Si O O O Si Si Si O Si O O Si O O O O O O O O Si O Si O O Si Si O Si O Si Si O Si O O O Hf O O Hf O O Hf O O O Hf O O Hf Hf Hf O O Hf Hf O O O Hf Hf O O O O O O O Hf O Hf Hf Hf O O O O O O O Hf O O Hf O O Hf O Hf O O O Hf Hf O Hf O O O O O O O O Hf Hf O Al O Mg O Mg O O O O Al Al O Mg O O Al Mg O", "tags": "100111011010110110000010100110101110001000001010011100100010110000110111221221111112122221112211212222122111121212221111221121111111212112222121111111111111111111", "positions_angstrom": [[6.58, 1.285, 11.95], [8.244, 7.063, 5.475], [1.873, 1.411, 7.294], [6.967, 2.609, 11.116], [9.33, 4.55, 14.511], [2.477, 6.361, 10.423], [1.326, 9.439, 7.563], [7.303, 5.536, 11.48], [9.699, 2.694, 9.863], [7.905, 9.722, 8.77], [10.11, 9.387, 14.464], [9.821, 8.393, 6.753], [3.639, 5.881, 12.612], [1.406, 0.267, 12.029], [4.308, 3.884, 6.684], [0.881, 8.278, 12.031], [5.765, 3.122, 10.191], [9.495, 9.501, 9.1], [7.973, 9.884, 5.56], [5.726, 4.216, 5.96], [7.394, 2.097, 5.827], [3.8, 10.243, 7.788], [10.047, 1.408, 13.416], [7.485, 3.846, 7.877], [7.556, 5.764, 9.859], [7.238, 3.66, 6.264], [0.405, 1.994, 7.044], [0.269, 2.356, 10.989], [6.059, 6.377, 11.795], [1.698, 5.361, 8.03], [8.854, 6.031, 14.083], [2.68, 9.256, 8.411], [3.28, 3.946, 10.76], [1.996, 9.355, 11.558], [8.25, 2.106, 10.255], [7.784, 0.582, 7.89], [1.443, 4.853, 6.5], [3.001, 4.612, 5.989], [7.371, 3.952, 11.923], [8.394, 4.509, 5.485], [8.338, 4.94, 8.735], [3.43, 1.327, 7.684], [1.965, 6.646, 8.969], [0.536, 7.417, 9.026], [6.954, 10.202, 11.742], [4.382, 4.26, 8.287], [9.534, 4.287, 9.655], [0.031, 8.687, 8.156], [7.431, 8.528, 7.732], [2.416, 9.517, 10.007], [7.654, 6.815, 14.878], [5.726, 9.389, 12.385], [0.649, 3.451, 6.407], [0.347, 5.81, 5.696], [7.105, 9.792, 10.16], [4.195, 2.248, 6.596], [9.213, 5.822, 6.012], [9.158, 5.789, 7.638], [6.295, 7.646, 15.424], [9.852, 1.128, 6.163], [1.156, 5.136, 12.195], [0.804, 1.712, 12.361], [8.248, 0.815, 6.336], [3.086, 7.684, 8.351], [8.273, 8.459, 6.317], [10.147, 2.132, 8.439], [2.634, 5.208, 11.562], [4.285, 3.351, 9.645], [3.798, 1.894, 9.156], [9.178, 10.543, 13.81], [3.183, 8.846, 12.59], [8.592, 6.109, 12.39], [9.867, 1.301, 21.003], [5.943, 10.137, 21.704], [2.298, 6.438, 14.816], [4.67, 2.995, 22.902], [6.142, 6.458, 21.391], [8.532, 2.39, 18.777], [6.153, 9.655, 19.528], [10.209, 1.151, 18.366], [0.964, 2.699, 19.224], [2.465, 1.455, 16.531], [9.929, 7.593, 17.753], [3.563, 8.02, 22.648], [10.643, 10.548, 16.745], [1.775, 4.671, 21.209], [6.036, 2.925, 21.361], [8.497, 1.258, 22.54], [1.105, 6.667, 21.191], [0.539, 5.016, 17.729], [4.03, 2.93, 17.658], [2.203, 9.964, 17.104], [3.323, 4.674, 22.511], [4.124, 9.975, 23.097], [9.704, 4.238, 20.645], [5.452, 6.41, 19.184], [0.704, 2.869, 21.468], [1.606, 6.716, 17.619], [6.742, 8.406, 22.193], [7.591, 6.245, 22.889], [4.529, 4.578, 20.866], [7.057, 4.643, 20.984], [7.822, 7.259, 20.26], [9.457, 9.779, 22.502], [1.868, 8.616, 21.739], [1.471, 8.221, 14.224], [3.071, 5.148, 17.832], [4.406, 10.231, 13.893], [4.779, 4.498, 18.847], [8.718, 7.88, 22.063], [3.771, 1.273, 13.026], [9.866, 2.928, 23.021], [10.211, 2.736, 17.04], [2.192, 3.004, 23.074], [2.293, 6.429, 22.952], [1.847, 1.012, 21.533], [1.901, 6.99, 19.455], [8.036, 7.403, 18.274], [1.081, 8.269, 16.215], [1.549, 3.648, 15.464], [10.954, 10.108, 20.94], [4.596, 8.048, 20.99], [1.199, 10.31, 19.036], [1.913, 3.399, 17.455], [6.88, 0.315, 23.279], [4.763, 8.341, 18.776], [4.051, 10.338, 17.956], [4.66, 1.156, 15.324], [6.119, 9.254, 15.034], [9.446, 4.143, 18.604], [3.16, 2.462, 14.609], [8.759, 10.356, 18.887], [8.629, 4.571, 22.387], [6.146, 7.586, 17.062], [7.16, 1.196, 20.975], [6.363, 0.887, 17.105], [2.767, 9.631, 14.989], [7.39, 3.01, 22.87], [10.021, 6.304, 22.399], [4.546, 1.198, 21.026], [4.748, 6.286, 22.91], [7.124, 0.974, 18.944], [3.422, 1.394, 22.672], [3.201, 8.099, 17.548], [3.871, 5.741, 14.365], [5.975, 2.887, 19.267], [9.998, 2.781, 15.136], [5.056, 7.027, 14.562], [10.444, 6.627, 11.87], [4.19, 4.091, 14.666], [8.123, 5.468, 18.021], [10.187, 8.183, 20.642], [1.68, 2.731, 13.181], [9.92, 8.952, 16.466], [7.178, 10.327, 15.973], [10.304, 6.794, 14.022], [4.805, 7.564, 12.383], [8.174, 9.031, 16.618], [8.383, 9.962, 12.504], [4.522, 1.308, 17.093], [0.93, 5.02, 14.208], [8.199, 0.727, 14.894]]}, "run_times": ["melt and quench of 2 cells with the learned potential PET-MAD, 64 runs (162 atoms): 2,383 to 5,736 s each on 4 vCPUs (AMD EPYC, Intel Xeon).", "r²SCAN relaxation, 128 runs (162 atoms): 90 to 1,083 s each on 16 vCPUs (AMD EPYC, Intel Xeon).", "HSE06 single point, 4 runs (162 atoms): 473 to 665 s each on 16 vCPUs (AMD EPYC, Intel Xeon)."]}